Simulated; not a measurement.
{"formula": "HoPS4", "space_group": "I4_1/acd", "property": "electric field gradients and quadrupole couplings", "method": {"name": "r²SCAN", "program": "our DFT code", "known_error": "In our tests on 74 crystals, 83 quadrupole couplings of various elements lay typically 10% from the measured ones, and within 25% four times in five, though small ones can be far off."}, "notes": ["The gradients are for atoms at rest. Vzz is the tensor's principal value of largest size. A coupling is the size of eQVzz/h, for the isotope's tabulated quadrupole moment Q (Stone, IAEA, INDC(NDS)-0833, 2021). A site's number counts its element's sites in the structure's order.", "Any hyperfine field from the 4f moments of Ho is left out.", "The remaining notes are on the crystal's structure and ground state.", "A real form can lie above another if it is made at high pressure or temperature. DFT can also misrank two forms, as r²SCAN puts rutile above anatase, and hcp Co above bcc.", "Ho is calculated as trivalent, with its 4f electrons held in the core, so their moment and levels are left out. Its PAW file is pslibrary's, regenerated with an added f projector that was set by agreement with VASP.", "The gap in r²SCAN is usually too narrow, but the 4f levels that are left out, above all Pr's and Tb's, can really lie inside a wide gap, and make the real one narrower still."], "caution": "Some of these results are doubtful; see the notes after them.", "structure": {"origin_choice": 2, "cell": {"a": 10.696, "c": 19.002}, "sites": [["Ho", "8a", 0, 0.25, 0.375], ["Ho", "8b", 0, 0.25, 0.125], ["P", "16e", 0.0375, 0, 0.25], ["S", "32g", 0.066, 0.0046, 0.8397], ["S", "32g", 0.0872, 0.1136, 0.0036]], "relaxed_in": "r²SCAN", "starting_structure": "a calculated one from the Materials Project"}, "values": {"sites": {"Ho1": {"Vzz_1e21_V_per_m2": null}, "Ho2": {"Vzz_1e21_V_per_m2": null}, "P": {"Vzz_1e21_V_per_m2": 0.48, "asymmetry": 0.62}, "S1": {"Vzz_1e21_V_per_m2": 16.2, "asymmetry": 0.35, "Vzz_axis": "towards a neighbouring P", "isotope": "33S", "quadrupole_coupling_size_MHz": 27.2, "highest_NQR_line_MHz": 13.9}, "S2": {"Vzz_1e21_V_per_m2": 17.3, "asymmetry": 0.16, "Vzz_axis": "at right angles to c (towards a neighbouring P)", "isotope": "33S", "quadrupole_coupling_size_MHz": 29.0, "highest_NQR_line_MHz": 14.6}}}, "ground_state": {"method": "r²SCAN", "program": "our DFT code", "energy_above_hull_meV_per_atom": 6, "magnetic_order_without_4f_moments": "none"}, "notes_on_the_results": {"notes": ["In 10²¹ V/m², Vzz comes out as +5.74 (asymmetry 0.00) at Ho1 and −4.1 (asymmetry 0.94) at Ho2. That isn't given as a value, since the 4f electrons are frozen as a round shell, which leaves out their own gradient.", "By Löwdin's projections, S1's p orbital along the axis of Vzz holds 1.20 electrons, and the two across it 1.69 each on average; S2's p orbital along the axis of Vzz holds 1.19 electrons, and the two across it 1.70 each on average. These counts move charge from anions to cations, so they compare only between sites with like neighbours, and to about 0.03 electron. In our tests such counts followed large changes of a gradient, but not always those of about 10%.", "Where the asymmetry is near 1, Vzz's sign and axis say little.", "The remaining notes are on the crystal's structure and ground state.", "The crystal lies 6 meV per atom above another structure of this formula, one built by analogy with a form of LuPS₄, in space group P2_1/c."]}, "run_times": {"this_property": ["Our DFT code, r²SCAN single point with electric field gradients (48 atoms, 36 k-points): 15 s on 16 vCPUs (AMD EPYC).", "Our DFT code, r²SCAN single point (48 atoms, 36 k-points): 33 s on 16 vCPUs (AMD EPYC).", "Together these used 13 vCPU-minutes."]}}